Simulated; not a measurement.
{"formula": "ZnNiFeO(PO4)2", "space_group": "Pnma", "property": "effective masses", "method": {"name": "r²SCAN+U without spin–orbit coupling or phonons, as the bare bands' conductivity masses, averaged over each edge's carriers at 300 K", "program": "The DFT code and BoltzTraP2 26.3.1", "known_error": "We have no test on magnets, whose masses depend strongly on the functional and the U."}, "notes": ["A carrier's mass is the harmonic mean over directions.", "The distance to the next band is the least at one k-point, among the states within 0.1 eV of the edge.", "The moments are held in their order, which a real crystal may have lost at 300 K. Another order, even of nearly the same energy, can halve or double a heavy mass.", "Values are capped at 50 mₑ. A heavier mass is only rough, and the interpolation's noise can make it far too light.", "These masses can depend strongly on the U, and with the same U two codes differed by a quarter in one of our tests. Real carriers in such a crystal may hop as small polarons, which are left out.", "The remaining notes are on the crystal's structure and ground state.", "In our tests on oxides, the gap in r²SCAN with a U missed measured ones by 0.5 eV on average, and was about as often too wide as too narrow.", "r²SCAN+U can choose the wrong magnetic order, or give one to a crystal that really has none."], "caution": "Some of these results are doubtful; see the notes after them.", "values": {"electron_mass_mₑ": 2.6, "electron_masses_by_direction_mₑ": {"along b": 0.94, "along a": 9.4, "along c": "over 50"}, "electron_density_of_states_mass_mₑ": 5.7, "effective_density_of_conduction_states_at_300_K_per_cm3": 3.4e+20, "distance_to_the_next_conduction_band_of_its_spin_eV": 0.0, "hole_mass_mₑ": 1.8, "hole_masses_by_direction_mₑ": {"along b": 0.65, "along a": 13, "along c": "over 50"}, "hole_density_of_states_mass_mₑ": 5.0, "effective_density_of_valence_states_at_300_K_per_cm3": 2.8e+20, "distance_to_the_next_valence_band_of_its_spin_eV": 0.0}, "structure": {"cell": {"a": 13.978, "b": 6.153, "c": 7.258}, "sites": [["Zn", "4c", 0.2147, 0.25, 0.0707], ["Ni", "4a", 0, 0, 0], ["Fe", "4c", 0.118, 0.25, 0.6434], ["P", "4c", 0.3062, 0.25, 0.6226], ["P", "4c", 0.4273, 0.25, 0.1431], ["O", "4c", 0.0024, 0.25, 0.5045], ["O", "4c", 0.0516, 0.25, 0.8687], ["O", "4c", 0.2309, 0.25, 0.4676], ["O", "4c", 0.2462, 0.25, 0.8024], ["O", "4c", 0.475, 0.25, 0.3343], ["O", "8d", 0.1351, 0.536, 0.1135], ["O", "8d", 0.1428, 0.5596, 0.6296]], "relaxed_in": "r²SCAN+U (U = 2.4 eV on Ni and 2.5 eV on Fe)", "starting_structure": "a calculated one from the Materials Project"}, "ground_state": {"method": "r²SCAN+U", "program": "dft", "energy_above_hull_meV_per_atom": 91, "magnetic_order": "antiferromagnetic"}, "notes_on_the_results": {"notes": ["Electrons: 0.94 mₑ along b, 9.42 along a and 460 along c, with a harmonic mean of 2.56. Their density-of-states mass, with all bands and valleys, is 5.70 mₑ. At the edge's own wavevector, the next band of its spin lies 0.07 eV higher. Among the states within 0.1 eV of the edge, that vertical distance falls to zero.", "Holes: 0.65 mₑ along b, 12.6 along a and 170 along c, with a harmonic mean of 1.85. Their density-of-states mass, with all bands and valleys, is 4.96 mₑ. At the edge's own wavevector, the next band of its spin lies 0.07 eV lower. Among the states within 0.1 eV of the edge, that vertical distance falls to zero.", "The gap of these bands, 0.45 eV, is well under HSE06's, 1.06, but HSE06 can overstate the gaps of such compounds, so either may be the nearer.", "The real crystal may be a metal, without these band edges.", "The magnetic cell is twice as large as the crystal's primitive cell. That folds the bands, so the next band can be the same one, brought from another wavevector."]}, "run_times": {"this_property": ["r²SCAN+U single point with band energies, 15 runs (112 atoms, 32 k-points, spin-polarised): from 2.5 min (bands at 1 k-point) to 35 min (bands at 108 k-points) on 16 vCPUs, summing to 4.6 h.", "BoltzTraP2, band interpolation and Boltzmann transport (112 atoms, 32 bands, 579 irreducible k-points): 13 s on 4 vCPUs (AMD EPYC).", "Together these used 74 vCPU-hours."]}}